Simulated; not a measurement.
{"formula": "Cu5Cr2O2(PO4)4", "space_group": "C2", "property": "relaxed structure and formation energy", "method": {"name": "r²SCAN+U (U = 1 eV on Cr)", "program": "dft", "known_error": "On oxides and halides with a U in our tests, it missed measured formation enthalpies by 0.03 eV per atom and volumes by 1% on average. Its competing phases and elements may have used any of our builds. Put on one zero, their energies agreed within 0.13 meV per atom in nine of ten, but about one magnetic run in fifty ended in another state."}, "notes": ["A learned potential took the relaxation's first steps, and DFT finished it. No distortion of lower symmetry was looked for, except any that an order of spins or orbitals brings, so the crystal may be unstable against one.", "The hull is built from a list of measured and predicted phases of these elements, in the same method. Most of those were relaxed by a learned potential and then loosely by DFT, which in a few left the potential's cell as it was.", "The energies of the metals with a U, and of O₂, F₂ and Cl₂, each have a shift that is fitted to measured formation enthalpies.", "A label such as Cu1 counts that element's sites, in the structure's order.", "The formation energy is relative to fcc Cu, Cr's fitted energy, black P (measured enthalpies usually start from red P or else from white P, which lies higher) and O₂'s fitted energy.", "r²SCAN binds monovalent Cu in oxides too weakly against divalent Cu and the metal, by about 0.1 eV for each Cu atom in our test against measurement. So it makes Cu₂O unstable against CuO and Cu, though the real one is stable.", "Its gap is called direct or indirect in the zone of the magnetic cell, which is twice as large as the crystal's primitive cell and folds its bands.", "r²SCAN+U can choose the wrong magnetic order, or give one to a crystal that really has none."], "caution": "Some of these results are doubtful; see the notes after them.", "values": {"formation_energy_eV_per_atom": -1.939, "energy_above_hull_meV_per_atom": 0, "band_gap_eV": 0.83, "gap_is_direct": false, "least_direct_gap_eV": 0.86, "density_g_per_cm3": 4.35, "volume_Å3_per_atom": 10.97, "magnetic_order": "antiferromagnetic", "kind_of_order_is_decided_in_this_method": false, "net_moment_μB_per_formula_unit": 0.0, "dimensions_of_bonding": 3, "is_polar": true, "nearest_neighbours_Å": {"P–O": 1.5, "Cu–O": 1.88, "Cr–O": 1.9}, "neighbours": {"Cu1": "6 O (2 at 1.88, 2 at 2.24 and 2 at 2.60 Å, the nearest two 169° apart)", "Cu2 and Cu3": "5 O (4 at 1.90 to 2.09 and 1 at 2.45 to 2.49 Å) [distorted CuO₅ square pyramid]", "Cr": "6 O at 1.90 to 2.00 Å [CrO₆ octahedron, angles 80 to 100°]", "P1 and P2": "4 O at 1.50 to 1.57 Å", "O1": "1 P at 1.54 Å and 3 Cu (1 at 1.88, 1 at 2.45 and 1 at 2.49 Å)", "O2": "2 Cu at 1.90 Å and 2 Cr at 1.95 and 1.98 Å", "O3": "1 P at 1.55 Å and 2 Cu at 1.94 and 2.24 Å", "O4": "1 P at 1.53 Å and 2 Cu at 1.93 and 2.60 Å", "O5 and O6": "1 P at 1.55 Å, 1 Cr at 1.99 Å and 1 Cu at 2.05 to 2.09 Å", "O7 and O9": "1 P at 1.50 to 1.51 Å and 1 Cr at 1.90 to 2.00 Å (P–O–Cr 132 to 179°)", "O8": "1 P at 1.57 Å and 2 Cu at 1.92 Å"}, "shortest_distances_of_other_pairs_Å": {"Cu–Cr": 2.89, "Cr–Cr": 3.01, "Cu–Cu": 3.12}, "lowest_mixture_of_other_formulas": [{"formula": "Cu3(PO4)2", "space_group": "P-1", "share_of_atoms": 0.747, "formation_energy_eV_per_atom": -1.758, "structure_is_from": "the Materials Project"}, {"formula": "CrPO4", "space_group": "Imma", "share_of_atoms": 0.138, "formation_energy_eV_per_atom": -2.47, "structure_is_from": "the Materials Project"}, {"formula": "Cr2O3", "space_group": "R-3c", "share_of_atoms": 0.115, "formation_energy_eV_per_atom": -2.375, "structure_is_from": "the Materials Project"}], "energy_above_that_mixture_meV_per_atom": -12}, "structure": {"cell": {"a": 12.999, "b": 6.372, "c": 8.285, "beta": 112.05}, "sites": [["Cu", "2a", 0, 0, 0], ["Cu", "4c", 0.1232, 0.2787, 0.7684], ["Cu", "4c", 0.1247, 0.7887, 0.7678], ["Cr", "4c", 0.1072, 0.5322, 0.4699], ["P", "4c", 0.1268, 0.0309, 0.4093], ["P", "4c", 0.1581, 0.5341, 0.0956], ["O", "4c", 0.0244, 0.0276, 0.2369], ["O", "4c", 0.0555, 0.5334, 0.6626], ["O", "4c", 0.1135, 0.7386, 0.992], ["O", "4c", 0.1136, 0.3333, 0.991], ["O", "4c", 0.1148, 0.2241, 0.5146], ["O", "4c", 0.1169, 0.8395, 0.5185], ["O", "4c", 0.1351, 0.536, 0.2603], ["O", "4c", 0.2129, 0.0352, 0.8575], ["O", "4c", 0.2326, 0.0309, 0.373]], "relaxed_in": "r²SCAN+U (U = 1 eV on Cr)", "before_relaxation": {"source": "a calculated one from the Open Quantum Materials Database", "space_group": "C2/m", "cell": {"a": 12.92, "b": 6.35, "c": 8.271, "beta": 112.3}, "sites": [["Cu", "2a", 0, 0, 0], ["Cu", "8j", 0.1234, 0.2417, 0.7707], ["Cr", "4i", 0.3913, 0, 0.5268], ["P", "4i", 0.1261, 0, 0.4098], ["P", "4i", 0.3444, 0, 0.906], ["O", "4i", 0.0198, 0, 0.2389], ["O", "4i", 0.2152, 0, 0.868], ["O", "4i", 0.2293, 0, 0.363], ["O", "4i", 0.3627, 0, 0.7374], ["O", "4i", 0.4442, 0, 0.3334], ["O", "8j", 0.1096, 0.294, 0.992], ["O", "8j", 0.1181, 0.1916, 0.5218]]}}, "notes_on_the_results": {"notes": ["The crystal's relaxation began in space group C2/m with 29 atoms in the primitive cell, and didn't keep that symmetry.", "Through its 6 O, Cu1 shares edges with 4 Cu, and corners with 6 P. Through their 5 O, Cu2 and Cu3 each share edges with 2 Cu and 1 Cr, and corners with 1 Cu (Cu–O–Cu 118°), 1 Cr and 4 P. Through its 6 O, Cr shares edges with 2 Cu and 1 Cr, and corners with 2 Cu and 4 P. Through its 4 O, P1 shares corners with 5 Cu and 3 Cr. Through its 4 O, P2 shares corners with 6 Cu and 1 Cr.", "Another structure of this formula, one from the Materials Project in space group C2/m, is level with the crystal, and has nearly the same volume.", "The magnetic order is undecided, since the lowest states are too close to rank with confidence.", "The gap depends on the order: in r²SCAN+U and on the same k-points, another state, with a net moment of 1.0 μB per formula unit, has a gap that is 0.32 eV narrower.", "Occupations of the d shells' natural orbitals, out of 1 for each spin, with U = 1 eV on Cr: Cr, majority 0.98, 0.97 × 2, 0.30, 0.28 and minority 0.24, 0.22, 0.10, 0.09 × 2.", "The crystal has moments on Cu, which has no U, and in our tests on such compounds the gap in r²SCAN+U was typically a third of HSE06's."]}, "run_times": {"relaxation_and_ground_state": ["The learned potential PET-OMat, first guess at the structure, which DFT may not use (29 atoms): 8 s on 4 vCPUs (Intel Xeon).", "r²SCAN+U single point, 36 runs: from 7 s (29 atoms, 60 k-points, light settings) to 2.5 min (58 atoms, 72 k-points, spin-polarised) on 16 vCPUs (AMD EPYC), summing to 24 min.", "r²SCAN+U search for the lowest filling of the orbitals (29 atoms, 12 k-points, spin-polarised, light settings): 89 s on 4 vCPUs (AMD EPYC).", "r²SCAN+U relaxation, 4 runs (spin-polarised): from 32 s (29 atoms, 60 k-points, 5 steps) to 2.1 min (58 atoms, 32 k-points, 8 steps) on 16 vCPUs, summing to 5.5 min.", "r²SCAN+U single point with band energies, 2 runs (58 atoms, 72 k-points, spin-polarised): 4.3 min (bands at 45 k-points) and 6.4 min (bands at 145 k-points) on 16 vCPUs (AMD EPYC).", "Together these used 11 vCPU-hours."]}}